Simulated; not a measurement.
{"material": "amorphous Zr₀.₉Al₀.₁O₁.₆₇N₀.₁₉ on Si", "family": "amorphous insulators on silicon, germanium and other cubic channels", "design": {"channel": "Si", "host": "Zr", "guest": "Al", "share": 0.1, "nitrogen": 0.1}, "what": "one periodic stack of amorphous Zr₀.₉Al₀.₁O₁.₆₇N₀.₁₉ and Si(001), with two interfaces", "formula": "Al4Zr36N10O79Si88", "method": "A stack is periodic, with two abrupt interfaces on Si(001), and has no native oxide, interlayer, hydrogen or fixed charge. The insulator has just enough extra anions to take the electrons of the faces' cut bonds. The insulator was melted and quenched between the faces by the learned potential PET-MAD, with every mass set to 25 u, under restraints that keep the channel whole, its back bonds free of anions, the anions apart and the film unpolarised. Then r²SCAN relaxed it for up to about eight steps at one k-point, with the channel's inner planes held, and lined up the two sides by the potentials at their atoms. The insulator's edges are medians over 6 cells of the glass alone, which PET-MAD quenched and r²SCAN relaxed. They are from PBE0 with 1/ε∞ of exact exchange, in one snapshot of PET-MAD's zero-point and 300 K vibrations. The channel's edges are HSE06's at r²SCAN's lattice, with the valence edge raised as spin–orbit coupling raises r²SCAN's. The code is our DFT code, but for the channel's lattice and spin–orbit shift and the glass's ε∞, which are VASP's.", "check_against_measurements": {"summary": "This method failed its check, against internal photoemission from one group on 12 channels and photoemission from seven groups on silicon. Between channels, a change in the insulator's conduction edge over the channel's valence edge was 0.68 eV off (root mean square), where 0.5 was allowed and predicting no change gives 0.70. A change of insulator was 0.69 eV off for electrons, against 0.64, and 0.87 for holes, against 0.92. Without silica, both were about twice as far off as predicting no change. Against internal photoemission, the conduction edges of insulators other than silica lay 0.5 eV too low on silicon, on average, and 0.5 eV too high on germanium. Barriers for holes were 0.7 eV too high on average, and Al₂O₃'s and HfO₂'s on silicon 0.9 to 2.3 eV too high. Nine of the alloy channels weren't compared, SiGe among them. The channel's gap, which the barrier for electrons subtracts, is unchecked, as are the density, the permittivity and the bonds.", "properties": {}}, "caveats": ["The potential feels no long-range field, and it sets where the ions near the interface end up, and so the interface's dipole. Melting eight pairs again in r²SCAN moved their mean barriers by up to 0.7 eV, and the standard errors leave that out.", "A stack has a gap if r²SCAN gives it over 0.3 eV at its one k-point. The others are averaged in, and the mean is unsound if they are the majority.", "By our own rule, a cell is partly crystallised if its cations' strongest Bragg peak is over half a perfect crystal's. Glassy ones have 0.15 to 0.4 of it, and some lie between.", "The hybrid's gaps of these glasses can miss those of real films by about 2 eV either way. Silica's is 9.9 eV against a measured 8.9 (Afanas'ev and Stesmans, 2000)."], "why_null": "On silicon, melts by this potential put the conduction edges of Al₂O₃, AlN and ZrO₂ 0.9 to 1.7 eV below those from internal photoemission, so such melts' barriers are left null where the cations are mostly Al or mostly Zr.", "against_photoemission": "This very pair wasn't compared. In the check's ZrO₂ on Si, the insulator's conduction edge over the channel's valence edge is 0.57 eV below the median of 3 series of measurements (whose values span 1.0 eV), and the barrier for holes is 0.30 eV above the median of 3 series of measurements (whose values span 0.6 eV). Nitrogen moves the valence edge, and this design may miss by another amount.", "this_stack": {"electron_barrier_ev": null, "hole_barrier_ev": null, "r2scan_gap_at_one_k_point_ev": 1.249}, "mean_of_all_stacks": {"electron_barrier_ev": null, "hole_barrier_ev": null, "percent_with_a_gap": 70.0}, "partly_crystallised": false, "strongest_bragg_peak_of_the_cations": 0.322, "mean_atom_of_the_channel_faces": {"bonds_to_insulator_anions": 2.0, "bonds_to_insulator_cations": 0.0, "bonds_along_the_face": 0.0, "share_with_under_four_bonds": 0.0}, "largest_force_left_ev_angstrom": 0.125, "quench_ps": 13.8, "structure_from_learned_potential": {"lattice_angstrom": [[10.88, 0.0, 0.0], [0.0, 10.88, 0.0], [0.0, 0.0, 30.945]], "sites_fractional": [["Si", 0.0194, 0.0236, 0.4479], ["Si", 0.2191, 0.239, 0.44], ["Si", 0.9828, 0.4794, 0.4376], ["Si", 0.2511, 0.7683, 0.4427], ["Si", 0.4715, 0.9626, 0.4394], ["Si", 0.7717, 0.2812, 0.4289], ["Si", 0.5245, 0.5351, 0.4402], ["Si", 0.7315, 0.7408, 0.4373], ["Si", 0.1187, 0.3719, 0.3925], ["Si", 0.3729, 0.1271, 0.4008], ["Si", 0.1174, 0.8806, 0.3986], ["Si", 0.367, 0.6273, 0.3987], ["Si", 0.6222, 0.3905, 0.3926], ["Si", 0.8766, 0.1195, 0.397], ["Si", 0.6169, 0.8708, 0.3932], ["Si", 0.8734, 0.6254, 0.396], ["Si", 0.9963, 0.2448, 0.3504], ["Si", 0.2497, 0.002, 0.3537], ["Si", 0.9988, 0.7522, 0.3531], ["Si", 0.2502, 0.4987, 0.3525], ["Si", 0.4975, 0.2502, 0.3537], ["Si", 0.7486, 0.998, 0.3524], ["Si", 0.4927, 0.745, 0.351], ["Si", 0.7527, 0.5058, 0.3496], ["Si", 0.125, 0.125, 0.3076], ["Si", 0.375, 0.375, 0.3076], ["Si", 0.125, 0.625, 0.3076], ["Si", 0.375, 0.875, 0.3076], ["Si", 0.625, 0.125, 0.3076], ["Si", 0.875, 0.375, 0.3076], ["Si", 0.625, 0.625, 0.3076], ["Si", 0.875, 0.875, 0.3076], ["Si", 0.0, 0.0, 0.2637], ["Si", 0.25, 0.25, 0.2637], ["Si", 0.0, 0.5, 0.2637], ["Si", 0.25, 0.75, 0.2637], ["Si", 0.5, 0.0, 0.2637], ["Si", 0.75, 0.25, 0.2637], ["Si", 0.5, 0.5, 0.2637], ["Si", 0.75, 0.75, 0.2637], ["Si", 0.125, 0.375, 0.2197], ["Si", 0.375, 0.125, 0.2197], ["Si", 0.125, 0.875, 0.2197], ["Si", 0.375, 0.625, 0.2197], ["Si", 0.625, 0.375, 0.2197], ["Si", 0.875, 0.125, 0.2197], ["Si", 0.625, 0.875, 0.2197], ["Si", 0.875, 0.625, 0.2197], ["Si", 0.0, 0.25, 0.1758], ["Si", 0.25, 0.0, 0.1758], ["Si", 0.0, 0.75, 0.1758], ["Si", 0.25, 0.5, 0.1758], ["Si", 0.5, 0.25, 0.1758], ["Si", 0.75, 0.0, 0.1758], ["Si", 0.5, 0.75, 0.1758], ["Si", 0.75, 0.5, 0.1758], ["Si", 0.125, 0.125, 0.1318], ["Si", 0.375, 0.375, 0.1318], ["Si", 0.125, 0.625, 0.1318], ["Si", 0.375, 0.875, 0.1318], ["Si", 0.625, 0.125, 0.1318], ["Si", 0.875, 0.375, 0.1318], ["Si", 0.625, 0.625, 0.1318], ["Si", 0.875, 0.875, 0.1318], ["Si", 0.0029, 0.0018, 0.0851], ["Si", 0.2481, 0.2495, 0.0881], ["Si", 0.0021, 0.5028, 0.088], ["Si", 0.2455, 0.7506, 0.0868], ["Si", 0.4979, 0.007, 0.0897], ["Si", 0.7484, 0.2494, 0.0842], ["Si", 0.5057, 0.4973, 0.0862], ["Si", 0.7552, 0.7437, 0.089], ["Si", 0.1292, 0.3805, 0.0449], ["Si", 0.375, 0.1293, 0.0437], ["Si", 0.1297, 0.8785, 0.0387], ["Si", 0.3756, 0.6248, 0.0456], ["Si", 0.6255, 0.3747, 0.0362], ["Si", 0.8799, 0.1273, 0.0392], ["Si", 0.6293, 0.8788, 0.052], ["Si", 0.8827, 0.6258, 0.0417], ["Si", 0.9884, 0.2833, 0.999], ["Si", 0.2842, 0.9834, 0.9972], ["Si", 0.9829, 0.773, 0.9956], ["Si", 0.2757, 0.4812, 0.0005], ["Si", 0.4711, 0.2644, 0.994], ["Si", 0.7672, 0.9695, 0.0039], ["Si", 0.4843, 0.7791, 0.0099], ["Si", 0.7798, 0.4862, 0.9954], ["N", 0.1271, 0.2503, 0.7642], ["Zr", 0.4004, 0.6846, 0.6653], ["Zr", 0.5777, 0.6029, 0.5373], ["O", 0.3617, 0.8676, 0.4521], ["Zr", 0.0921, 0.637, 0.532], ["Zr", 0.0119, 0.1086, 0.7929], ["O", 0.5663, 0.0297, 0.5724], ["N", 0.4495, 0.2279, 0.5273], ["O", 0.2543, 0.0387, 0.9492], ["Al", 0.2267, 0.9801, 0.7272], ["Zr", 0.139, 0.6192, 0.9064], ["O", 0.0509, 0.83, 0.5653], ["O", 0.683, 0.9961, 0.9616], ["O", 0.1732, 0.0882, 0.6899], ["N", 0.4738, 0.1099, 0.8281], ["N", 0.778, 0.4068, 0.6301], ["O", 0.0099, 0.9549, 0.835], ["O", 0.6291, 0.6406, 0.4599], ["O", 0.2152, 0.5515, 0.9598], ["Zr", 0.2421, 0.2554, 0.7151], ["Zr", 0.3926, 0.1591, 0.5884], ["O", 0.7089, 0.5573, 0.7608], ["Zr", 0.1108, 0.3676, 0.6005], ["Zr", 0.1169, 0.0023, 0.5539], ["O", 0.4655, 0.3437, 0.8481], ["O", 0.7955, 0.8252, 0.4739], ["N", 0.8812, 0.3688, 0.4548], ["O", 0.5247, 0.8597, 0.8933], ["O", 0.7624, 0.1821, 0.5486], ["O", 0.866, 0.3623, 0.7216], ["Zr", 0.7984, 0.4099, 0.7832], ["O", 0.9151, 0.2572, 0.8174], ["O", 0.0344, 0.5697, 0.6071], ["N", 0.1656, 0.1971, 0.8525], ["Zr", 0.1287, 0.1315, 0.9152], ["N", 0.5707, 0.0605, 0.7303], ["Zr", 0.9482, 0.8656, 0.8911], ["O", 0.6196, 0.3187, 0.6907], ["O", 0.4284, 0.7091, 0.5374], ["O", 0.7812, 0.8051, 0.8909], ["Zr", 0.8433, 0.5438, 0.5937], ["O", 0.4275, 0.6471, 0.7289], ["O", 0.1911, 0.7388, 0.4894], ["O", 0.0647, 0.4734, 0.8817], ["Al", 0.542, 0.4868, 0.8449], ["O", 0.4707, 0.8389, 0.6196], ["O", 0.4094, 0.2995, 0.749], ["Zr", 0.6101, 0.7029, 0.7463], ["O", 0.564, 0.72, 0.9717], ["O", 0.4779, 0.4908, 0.4875], ["N", 0.2766, 0.3015, 0.5883], ["O", 0.5882, 0.746, 0.6806], ["O", 0.744, 0.8362, 0.7389], ["O", 0.252, 0.4178, 0.813], ["O", 0.6639, 0.783, 0.5517], ["Zr", 0.593, 0.1378, 0.5148], ["Zr", 0.4502, 0.8829, 0.5523], ["O", 0.8806, 0.3791, 0.9842], ["Zr", 0.4409, 0.7493, 0.8503], ["O", 0.9922, 0.0204, 0.9203], ["O", 0.9021, 0.6638, 0.5377], ["O", 0.1261, 0.1287, 0.4588], ["Al", 0.7788, 0.3139, 0.6779], ["Zr", 0.0342, 0.4553, 0.7199], ["O", 0.0258, 0.7429, 0.9446], ["O", 0.8977, 0.0787, 0.7446], ["O", 0.4988, 0.1838, 0.9504], ["Zr", 0.1477, 0.8163, 0.8117], ["O", 0.2002, 0.5025, 0.5522], ["O", 0.3952, 0.8837, 0.9868], ["O", 0.6898, 0.4191, 0.8392], ["Zr", 0.752, 0.0001, 0.7177], ["O", 0.2833, 0.6827, 0.8732], ["Zr", 0.0747, 0.3677, 0.83], ["O", 0.8232, 0.1566, 0.663], ["Zr", 0.6164, 0.2317, 0.8384], ["Zr", 0.5655, 0.0351, 0.9175], ["O", 0.3588, 0.8935, 0.7126], ["Zr", 0.7188, 0.1095, 0.6062], ["Zr", 0.8594, 0.8401, 0.5349], ["O", 0.3078, 0.0874, 0.7613], ["O", 0.802, 0.9457, 0.5861], ["Zr", 0.314, 0.5432, 0.7682], ["O", 0.7523, 0.5553, 0.9497], ["O", 0.5438, 0.817, 0.795], ["O", 0.4393, 0.5166, 0.6527], ["O", 0.4937, 0.4614, 0.5684], ["O", 0.6973, 0.2335, 0.472], ["O", 0.8644, 0.8645, 0.9852], ["O", 0.5744, 0.2367, 0.6095], ["Zr", 0.6655, 0.6947, 0.9216], ["O", 0.0669, 0.2534, 0.9556], ["O", 0.9861, 0.9799, 0.4984], ["Zr", 0.3477, 0.3929, 0.5314], ["O", 0.6464, 0.6056, 0.6031], ["O", 0.2247, 0.4519, 0.7192], ["O", 0.0448, 0.5421, 0.4793], ["O", 0.4667, 0.5843, 0.8079], ["O", 0.0849, 0.3202, 0.6672], ["O", 0.3962, 0.1206, 0.656], ["Zr", 0.4813, 0.9763, 0.6732], ["Zr", 0.0141, 0.095, 0.6559], ["N", 0.3023, 0.9968, 0.5601], ["O", 0.047, 0.7336, 0.8604], ["O", 0.7361, 0.4807, 0.5362], ["O", 0.2243, 0.7249, 0.6517], ["O", 0.1118, 0.9284, 0.7607], ["O", 0.3711, 0.3743, 0.9823], ["O", 0.1897, 0.6668, 0.778], ["O", 0.9619, 0.3865, 0.5588], ["O", 0.6851, 0.1201, 0.8823], ["O", 0.9784, 0.4768, 0.7839], ["Al", 0.5566, 0.2372, 0.7343], ["O", 0.6709, 0.2608, 0.7754], ["Zr", 0.4569, 0.983, 0.7824], ["Zr", 0.321, 0.2341, 0.8137], ["Zr", 0.8304, 0.3383, 0.5192], ["O", 0.5512, 0.6075, 0.8824], ["O", 0.5307, 0.9768, 0.4884], ["O", 0.3207, 0.8782, 0.8196], ["Zr", 0.6836, 0.7946, 0.62], ["Zr", 0.5802, 0.4215, 0.6267], ["O", 0.2575, 0.3271, 0.4789], ["Zr", 0.0411, 0.7306, 0.6481], ["N", 0.0554, 0.1346, 0.5949], ["O", 0.9987, 0.9151, 0.6598], ["O", 0.8479, 0.7164, 0.6266], ["O", 0.0056, 0.6178, 0.6968], ["O", 0.6697, 0.9692, 0.6551]]}, "structure_after_r2scan": {"lattice_angstrom": [[10.88, 0.0, 0.0], [0.0, 10.88, 0.0], [0.0, 0.0, 30.945]], "sites_fractional": [["Si", 0.0207, 0.0194, 0.4471], ["Si", 0.2199, 0.2327, 0.4398], ["Si", 0.9862, 0.4764, 0.4376], ["Si", 0.2524, 0.7684, 0.4428], ["Si", 0.4726, 0.959, 0.4387], ["Si", 0.7732, 0.281, 0.4292], ["Si", 0.526, 0.531, 0.4391], ["Si", 0.7303, 0.7373, 0.436], ["Si", 0.1205, 0.3681, 0.3927], ["Si", 0.3748, 0.1245, 0.401], ["Si", 0.1185, 0.8785, 0.3983], ["Si", 0.3664, 0.6248, 0.3994], ["Si", 0.6241, 0.3881, 0.3922], ["Si", 0.8754, 0.1175, 0.3977], ["Si", 0.616, 0.8678, 0.3924], ["Si", 0.8757, 0.6233, 0.3966], ["Si", 0.9956, 0.2435, 0.3505], ["Si", 0.2502, 0.0008, 0.3534], ["Si", 0.9987, 0.7511, 0.3527], ["Si", 0.2496, 0.4971, 0.3523], ["Si", 0.4975, 0.2491, 0.3533], ["Si", 0.7482, 0.9972, 0.3522], ["Si", 0.4908, 0.7427, 0.3507], ["Si", 0.7535, 0.5057, 0.3495], ["Si", 0.125, 0.125, 0.3076], ["Si", 0.375, 0.375, 0.3076], ["Si", 0.125, 0.625, 0.3076], ["Si", 0.375, 0.875, 0.3076], ["Si", 0.625, 0.125, 0.3076], ["Si", 0.875, 0.375, 0.3076], ["Si", 0.625, 0.625, 0.3076], ["Si", 0.875, 0.875, 0.3076], ["Si", 0.0, 0.0, 0.2637], ["Si", 0.25, 0.25, 0.2637], ["Si", 0.0, 0.5, 0.2637], ["Si", 0.25, 0.75, 0.2637], ["Si", 0.5, 0.0, 0.2637], ["Si", 0.75, 0.25, 0.2637], ["Si", 0.5, 0.5, 0.2637], ["Si", 0.75, 0.75, 0.2637], ["Si", 0.125, 0.375, 0.2197], ["Si", 0.375, 0.125, 0.2197], ["Si", 0.125, 0.875, 0.2197], ["Si", 0.375, 0.625, 0.2197], ["Si", 0.625, 0.375, 0.2197], ["Si", 0.875, 0.125, 0.2197], ["Si", 0.625, 0.875, 0.2197], ["Si", 0.875, 0.625, 0.2197], ["Si", 0.0, 0.25, 0.1758], ["Si", 0.25, 0.0, 0.1758], ["Si", 0.0, 0.75, 0.1758], ["Si", 0.25, 0.5, 0.1758], ["Si", 0.5, 0.25, 0.1758], ["Si", 0.75, 0.0, 0.1758], ["Si", 0.5, 0.75, 0.1758], ["Si", 0.75, 0.5, 0.1758], ["Si", 0.125, 0.125, 0.1318], ["Si", 0.375, 0.375, 0.1318], ["Si", 0.125, 0.625, 0.1318], ["Si", 0.375, 0.875, 0.1318], ["Si", 0.625, 0.125, 0.1318], ["Si", 0.875, 0.375, 0.1318], ["Si", 0.625, 0.625, 0.1318], ["Si", 0.875, 0.875, 0.1318], ["Si", 0.0016, 0.0019, 0.0857], ["Si", 0.2491, 0.2487, 0.0886], ["Si", 0.0028, 0.5019, 0.0886], ["Si", 0.2458, 0.7505, 0.0872], ["Si", 0.4996, 0.0048, 0.0899], ["Si", 0.7484, 0.2495, 0.0845], ["Si", 0.5054, 0.4969, 0.0867], ["Si", 0.7551, 0.744, 0.0891], ["Si", 0.1289, 0.3785, 0.0458], ["Si", 0.3771, 0.1285, 0.0447], ["Si", 0.1286, 0.8796, 0.0397], ["Si", 0.3746, 0.6228, 0.0463], ["Si", 0.6256, 0.3753, 0.0369], ["Si", 0.8785, 0.1263, 0.0393], ["Si", 0.6278, 0.8757, 0.0512], ["Si", 0.8835, 0.6254, 0.0427], ["Si", 0.9877, 0.2829, 0.0002], ["Si", 0.2837, 0.9846, 0.9991], ["Si", 0.9835, 0.7724, 0.9971], ["Si", 0.2749, 0.4784, 0.0019], ["Si", 0.4724, 0.2636, 0.9955], ["Si", 0.7662, 0.9681, 0.0039], ["Si", 0.4818, 0.7753, 0.0097], ["Si", 0.7805, 0.4866, 0.9975], ["N", 0.1354, 0.252, 0.7651], ["Zr", 0.4077, 0.6755, 0.6623], ["Zr", 0.5842, 0.5947, 0.5356], ["O", 0.3625, 0.867, 0.4542], ["Zr", 0.0983, 0.6312, 0.5313], ["Zr", 0.0166, 0.112, 0.7935], ["O", 0.5733, 0.0218, 0.5714], ["N", 0.4547, 0.2182, 0.5275], ["O", 0.2566, 0.0435, 0.9511], ["Al", 0.2348, 0.9879, 0.728], ["Zr", 0.1465, 0.6218, 0.9075], ["O", 0.06, 0.8182, 0.5696], ["O", 0.684, 0.9926, 0.9609], ["O", 0.1826, 0.0945, 0.6899], ["N", 0.4834, 0.1128, 0.8301], ["N", 0.7845, 0.4053, 0.6299], ["O", 0.0138, 0.9639, 0.8373], ["O", 0.6298, 0.6364, 0.4593], ["O", 0.214, 0.5473, 0.961], ["Zr", 0.2467, 0.2628, 0.7155], ["Zr", 0.3951, 0.1482, 0.5877], ["O", 0.7122, 0.5562, 0.7592], ["Zr", 0.1239, 0.3802, 0.5992], ["Zr", 0.1246, 0.9858, 0.5517], ["O", 0.4754, 0.3487, 0.8468], ["O", 0.791, 0.8233, 0.4729], ["N", 0.8842, 0.3667, 0.4548], ["O", 0.5303, 0.8645, 0.8935], ["O", 0.7709, 0.1749, 0.5484], ["O", 0.8732, 0.3628, 0.7198], ["Zr", 0.8055, 0.4113, 0.7812], ["O", 0.9215, 0.2645, 0.8172], ["O", 0.0417, 0.5706, 0.6036], ["N", 0.1728, 0.204, 0.8525], ["Zr", 0.1339, 0.1369, 0.9162], ["N", 0.5778, 0.0575, 0.7307], ["Zr", 0.9532, 0.8708, 0.8937], ["O", 0.6279, 0.3125, 0.6893], ["O", 0.4345, 0.6999, 0.5373], ["O", 0.788, 0.807, 0.8923], ["Zr", 0.8487, 0.5405, 0.5928], ["O", 0.4275, 0.6452, 0.7268], ["O", 0.1913, 0.742, 0.49], ["O", 0.0708, 0.4806, 0.8797], ["Al", 0.5524, 0.4915, 0.8429], ["O", 0.4787, 0.8309, 0.6182], ["O", 0.4162, 0.2972, 0.7476], ["Zr", 0.6094, 0.7005, 0.7466], ["O", 0.553, 0.7146, 0.9697], ["O", 0.4834, 0.483, 0.4866], ["N", 0.2822, 0.2933, 0.587], ["O", 0.5898, 0.7447, 0.6806], ["O", 0.7437, 0.8332, 0.7405], ["O", 0.2597, 0.4217, 0.8127], ["O", 0.6685, 0.7755, 0.5501], ["Zr", 0.6009, 0.1312, 0.5142], ["Zr", 0.4588, 0.8745, 0.5496], ["O", 0.8802, 0.3788, 0.9853], ["Zr", 0.4473, 0.7521, 0.8515], ["O", 0.0018, 0.0214, 0.924], ["O", 0.9071, 0.6613, 0.5359], ["O", 0.1265, 0.1239, 0.4601], ["Al", 0.7869, 0.3086, 0.6766], ["Zr", 0.0371, 0.4637, 0.7166], ["O", 0.0294, 0.7436, 0.9466], ["O", 0.894, 0.0776, 0.7486], ["O", 0.503, 0.1854, 0.9515], ["Zr", 0.1521, 0.8287, 0.8128], ["O", 0.2124, 0.5003, 0.5525], ["O", 0.3887, 0.8795, 0.989], ["O", 0.6993, 0.4221, 0.8376], ["Zr", 0.7584, 0.9944, 0.7177], ["O", 0.2967, 0.6775, 0.8764], ["Zr", 0.0812, 0.3734, 0.8288], ["O", 0.833, 0.1524, 0.662], ["Zr", 0.6274, 0.2363, 0.8381], ["Zr", 0.5703, 0.0416, 0.9162], ["O", 0.3631, 0.8959, 0.7148], ["Zr", 0.7255, 0.1015, 0.6056], ["Zr", 0.8582, 0.8342, 0.5328], ["O", 0.3166, 0.0899, 0.7634], ["O", 0.8045, 0.9363, 0.5855], ["Zr", 0.3152, 0.553, 0.769], ["O", 0.7523, 0.5588, 0.9523], ["O", 0.5444, 0.8174, 0.7951], ["O", 0.4453, 0.5059, 0.6519], ["O", 0.5024, 0.4527, 0.5672], ["O", 0.7, 0.2354, 0.4731], ["O", 0.8637, 0.862, 0.9861], ["O", 0.5835, 0.2283, 0.6086], ["Zr", 0.6698, 0.6988, 0.9231], ["O", 0.0672, 0.2555, 0.9566], ["O", 0.9885, 0.9672, 0.4973], ["Zr", 0.3567, 0.3825, 0.5298], ["O", 0.6513, 0.6004, 0.6022], ["O", 0.2264, 0.4586, 0.7211], ["O", 0.053, 0.5338, 0.4797], ["O", 0.4739, 0.5878, 0.8063], ["O", 0.0954, 0.3294, 0.6655], ["O", 0.4078, 0.1068, 0.6541], ["Zr", 0.489, 0.964, 0.6735], ["Zr", 0.0238, 0.0921, 0.6545], ["N", 0.3102, 0.9855, 0.5597], ["O", 0.0623, 0.7469, 0.8637], ["O", 0.7458, 0.4738, 0.5364], ["O", 0.2327, 0.7214, 0.6493], ["O", 0.1183, 0.9442, 0.7628], ["O", 0.3703, 0.3715, 0.9838], ["O", 0.1925, 0.6772, 0.7802], ["O", 0.972, 0.3786, 0.5598], ["O", 0.6945, 0.1288, 0.8833], ["O", 0.985, 0.4809, 0.7813], ["Al", 0.5636, 0.2346, 0.7331], ["O", 0.6766, 0.2619, 0.7744], ["Zr", 0.4637, 0.9859, 0.7836], ["Zr", 0.3291, 0.2385, 0.8141], ["Zr", 0.8407, 0.3303, 0.5192], ["O", 0.5666, 0.6128, 0.88], ["O", 0.536, 0.972, 0.4876], ["O", 0.3248, 0.8832, 0.8227], ["Zr", 0.6887, 0.7891, 0.6189], ["Zr", 0.5874, 0.4132, 0.6252], ["O", 0.2599, 0.321, 0.4787], ["Zr", 0.05, 0.7376, 0.6427], ["N", 0.061, 0.1106, 0.5932], ["O", 0.004, 0.9135, 0.6626], ["O", 0.8527, 0.7118, 0.6259], ["O", 0.0115, 0.6226, 0.692], ["O", 0.678, 0.9625, 0.6552]]}, "definitions": "The barrier for holes is the channel's valence edge less the insulator's, and that for electrons is the insulator's conduction edge less the channel's. By our own rule, the glass's valence edge passes over one filled level for every 20 anions, which in oxides usually puts it 0.2 to 0.7 eV under the highest, and with nitrogen can put it further. Its conduction edge passes over up to as many empty levels that are spread over fewer than ten atoms.", "run_times": ["r²SCAN and HSE06 on the channel's crystal in our DFT code (8 atoms): 26 s on 16 vCPUs (Intel Xeon).", "melt, quench and vibrations of the glass with PET-MAD, 6 runs (103 atoms): 1,138 to 2,050 s each on 4 vCPUs (AMD EPYC, Intel Xeon).", "r²SCAN relaxation of the glass in our DFT code, 6 runs (103 atoms): 181 to 484 s each on 16 vCPUs (AMD EPYC, Intel Xeon).", "levels of the glass in our DFT code, once with HSE06 and twice with dielectric-dependent PBE0, 6 runs (103 atoms): 314 to 489 s each on 16 vCPUs (Intel Xeon).", "melt and quench of the insulator on the channel with PET-MAD, 10 runs (217 atoms): 879 to 1,432 s each on 16 vCPUs (AMD EPYC).", "r²SCAN relaxation of the stack in our DFT code, 10 runs (217 atoms): 116 to 208 s each on 16 vCPUs (AMD EPYC, Intel Xeon)."]}